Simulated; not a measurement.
{"formula": "K6Pb2O5", "space_group": "P-1", "property": "Bader charges", "method": {"name": "r²SCAN, with Bader's analysis of the density", "program": "our DFT code", "known_error": "In our tests on over 100 crystals, our DFT code's and VASP's mean charges of an element differed by 0.01 e in the median, and by about 0.3 e at most, in perchlorates, where our DFT code's match a calculation with all the electrons."}, "notes": ["Sites are numbered by element in the order of the structure's list, and are given only where an element's atoms differ by 0.05 e or more.", "A Bader charge is not an oxidation state: in a salt it's usually smaller, and in an alloy it also counts how the atoms share the space.", "Our own script averages the atoms' charges, and gives any maximum of the density on a bond between two like atoms of a non-metal or metalloid to those atoms.", "The values leave out spin–orbit coupling.", "The remaining notes are on the crystal's structure and ground state.", "The gap in r²SCAN is typically 20 to 30% too narrow, by our tests."], "values": {"mean_charges_e": {"K": 0.8, "Pb": 0.92, "O": -1.33}, "charges_of_unlike_sites_e": {"O1": -1.34, "O2": -1.34, "O3": -1.28, "O4": -1.35, "O5": -1.34}, "mean_basin_volumes_Å3": {"K": 21.8, "Pb": 35.6, "O": 18.5}}, "structure": {"cell": {"a": 6.408, "b": 7.6, "c": 12.455, "alpha": 78.82, "beta": 84.11, "gamma": 87.73}, "sites": [["K", "2i", 0.0678, 0.3928, 0.1349], ["K", "2i", 0.0906, 0.8672, 0.1246], ["K", "2i", 0.185, 0.0507, 0.3771], ["K", "2i", 0.1958, 0.5122, 0.378], ["K", "2i", 0.2771, 0.7005, 0.6254], ["K", "2i", 0.4198, 0.407, 0.8835], ["Pb", "2i", 0.2569, 0.2103, 0.6363], ["Pb", "2i", 0.4116, 0.8704, 0.8543], ["O", "2i", 0.0147, 0.242, 0.5265], ["O", "2i", 0.1173, 0.3827, 0.743], ["O", "2i", 0.1467, 0.9483, 0.7446], ["O", "2i", 0.245, 0.6735, 0.9777], ["O", "2i", 0.4212, 0.3067, 0.2422]], "relaxed_in": "r²SCAN", "starting_structure": "a calculated one from the Materials Project"}, "ground_state": {"method": "r²SCAN", "program": "our DFT code", "energy_above_hull_meV_per_atom": 0, "magnetic_order": "none"}, "run_times": {"this_property": ["Our DFT code, r²SCAN single point with Bader charges (26 atoms, 80 k-points): 30 s on 16 vCPUs (AMD EPYC)."]}}